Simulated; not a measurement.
{"formula": "Rb3ThBr7", "space_group": "Cm", "property": "orbital make-up of the electronic states", "method": {"name": "r²SCAN+rVV10, with Löwdin's projections of the states", "program": "our DFT code", "known_error": "In our tests on 61 crystals, our DFT code and VASP agreed within 0.05 eV on a centre and 1 point on a share nine times in ten, but another choice of orbitals often changes a share by 10 to 60% of itself, and typically moves a centre by 0.1 eV, or by 0.3 for an early metal's d and 0.7 for a metal's p."}, "notes": ["Our DFT code projects the states on free atoms' orbitals, made orthogonal by Löwdin's method, and our own script averages over energy, so counts and shares are approximate.", "A shell's centre is the mean energy of the middle 80% of its filled states, over all its element's atoms, and its marks are the means around their 10% and 90% points. Its count includes its share of the bonds, so a formally empty shell has one too.", "Energies are from the valence-band top, and states are counted down to −12 eV, or −17 for Rb 4p, Th 6d and Br 4p. A shell may have gaps between its marks, so its centre is a mean and needn't be a level. Weight in a distant band can pull a mark far out, and the centre too.", "The shares of the highest filled and the lowest empty state are means over any states that are degenerate with them. Those within 0.3 eV can differ, since a flatter band nearby can outweigh that state.", "In reality the 5f states of Th are much changed by spin–orbit coupling and by correlation, which are left out, so their figures are only a rough guide.", "The rest of the states lies in shells that aren't named, such as most elements' outer s, or in no orbital, as between the atoms. Most metals' empty p shells aren't projected on, so their neighbours' counts and shares take in part of that weight.", "The d shell of Th is wide enough to take in part of the neighbours' states, so its weight in the filled states can be too high.", "The f shell of Th is empty in the free atom, so its count is mixed in from other states, and its weight in the filled states depends much on the projection.", "r²SCAN puts the empty f levels of Th too low, so their share of the lowest empty states can be too high.", "These states are calculated without spin–orbit coupling, which would split Br 4p, Rb 4p, Th 5f and Th 6d.", "The remaining notes are on the crystal's structure and ground state.", "The gap of a halide in r²SCAN+rVV10 is typically 25 to 35% too narrow, by our tests.", "With spin–orbit coupling a gap in r²SCAN+rVV10 is usually too narrow, so it needn't be nearer the real one than the gap without."], "structure": {"cell": {"a": 11.556, "b": 10.426, "c": 8.864, "beta": 126.48}, "sites": [["Rb", "2a", 0, 0, 0], ["Rb", "4b", 0.012, 0.2819, 0.6051], ["Th", "2a", 0.5608, 0, 0.1581], ["Br", "2a", 0.3633, 0, 0.2543], ["Br", "2a", 0.7089, 0, 0.9887], ["Br", "2a", 0.8578, 0, 0.5256], ["Br", "4b", 0.1236, 0.2417, 0.3204], ["Br", "4b", 0.364, 0.1734, 0.8467]], "relaxed_in": "r²SCAN+rVV10", "starting_structure": "a calculated one from the Alexandria database"}, "values": {"filled_shells": {"Rb 4p": {"electrons_per_atom": 6.0, "centre_eV": -9.64, "lower_mark_eV": -9.7, "upper_mark_eV": -9.6}, "Th 6d": {"electrons_per_atom": 2.1, "centre_eV": null, "lower_mark_eV": null, "upper_mark_eV": -1.9}, "Th 5f": {"electrons_per_atom": 0.6, "centre_eV": -1.46, "lower_mark_eV": -1.9, "upper_mark_eV": -0.9}, "Br 4p": {"electrons_per_atom": 5.5, "centre_eV": -1.59, "lower_mark_eV": -2.6, "upper_mark_eV": -0.5}}, "shares_within_0.3_eV_of_the_valence_band_top_percent": {"Br 4p": 98, "the rest": 1}, "shares_within_0.3_eV_of_the_conduction_band_bottom_percent": {"Th 5f": 92, "Br 4p": 4, "Th 6d": 2, "the rest": 3}, "shares_of_the_highest_filled_state_percent": {"Br 4p": 99, "the rest": 1}, "shares_of_the_lowest_empty_state_percent": {"Th 5f": 95, "Br 4p": 1, "the rest": 3}}, "ground_state": {"method": "r²SCAN+rVV10", "program": "our DFT code", "energy_above_hull_meV_per_atom": 52, "magnetic_order": "none"}, "notes_on_the_results": {"notes": ["Part of Th 6d lies far down, among the s bands, which pull its lower mark down to −13.7 eV, and can pull its centre too, which comes out at −3.65 eV, so neither is given as a value.", "The highest energy at which Rb 4p holds most of the states is −9.52 eV, and the next band begins 6.30 eV above that."]}, "run_times": {"this_property": ["Our DFT code, r²SCAN+rVV10 single point with density of states (11 atoms, 4×4×4 k-mesh, 9×9×9 k-mesh for the density of states): 87 s on 16 vCPUs (Intel Xeon)."]}}